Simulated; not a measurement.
{"formula": "Y2TeO6", "space_group": "P2_12_12_1", "property": "electric field gradients and quadrupole couplings", "method": {"name": "r²SCAN", "program": "dft", "known_error": "In our tests on 74 crystals, 83 quadrupole couplings of various elements lay typically 10% from the measured ones, and within 25% four times in five, though small ones can be far off."}, "notes": ["The gradients are for atoms at rest. Vzz is the tensor's principal value of largest size. A coupling is the size of eQVzz/h, for the isotope's tabulated quadrupole moment Q (Stone, IAEA, INDC(NDS)-0833, 2021). A site's number counts its element's sites in the structure's order.", "Spin–orbit coupling is left out, which can move the gradients at and beside Te. In our tests it moved some heavy elements' by next to nothing, and Bi's in Bi₂Se₃ by over half.", "The remaining notes are on the crystal's structure and ground state.", "The gap in r²SCAN is typically 20 to 30% too narrow, by our tests."], "caution": "Some of these results are doubtful; see the notes after them.", "values": {"sites": {"Y1": {"Vzz_1e21_V_per_m2": -6.58, "asymmetry": 0.94}, "Y2": {"Vzz_1e21_V_per_m2": -6.55, "asymmetry": 0.41}, "Te": {"Vzz_1e21_V_per_m2": -4.12, "asymmetry": 0.58}, "O1": {"Vzz_1e21_V_per_m2": 10.1, "asymmetry": 0.15, "Vzz_axis": "towards a neighbouring Te", "isotope": "17O", "quadrupole_coupling_size_MHz": 6.26, "highest_NQR_line_MHz": 1.87}, "O2": {"Vzz_1e21_V_per_m2": 11.0, "asymmetry": 0.08, "Vzz_axis": "towards a neighbouring Te", "isotope": "17O", "quadrupole_coupling_size_MHz": 6.83, "highest_NQR_line_MHz": 2.05}, "O3": {"Vzz_1e21_V_per_m2": 10.5, "asymmetry": 0.33, "Vzz_axis": "towards a neighbouring Te", "isotope": "17O", "quadrupole_coupling_size_MHz": 6.53, "highest_NQR_line_MHz": 1.92}, "O4": {"Vzz_1e21_V_per_m2": 10.3, "asymmetry": 0.21, "Vzz_axis": "towards a neighbouring Te", "isotope": "17O", "quadrupole_coupling_size_MHz": 6.38, "highest_NQR_line_MHz": 1.9}, "O5": {"Vzz_1e21_V_per_m2": 9.49, "asymmetry": 0.03, "Vzz_axis": "towards a neighbouring Te", "isotope": "17O", "quadrupole_coupling_size_MHz": 5.88, "highest_NQR_line_MHz": 1.76}, "O6": {"Vzz_1e21_V_per_m2": 8.26, "asymmetry": 0.13, "Vzz_axis": "towards a neighbouring Te", "isotope": "17O", "quadrupole_coupling_size_MHz": 5.11, "highest_NQR_line_MHz": 1.53}}}, "structure": {"cell": {"a": 5.264, "b": 9.074, "c": 9.944}, "sites": [["Y", "4a", 0.02, 0.1037, 0.4619], ["Y", "4a", 0.0381, 0.2173, 0.8649], ["Te", "4a", 0.0386, 0.4949, 0.352], ["O", "4a", 0.0858, 0.8452, 0.0289], ["O", "4a", 0.1676, 0.9482, 0.2985], ["O", "4a", 0.1824, 0.6402, 0.8214], ["O", "4a", 0.1874, 0.6402, 0.2386], ["O", "4a", 0.2321, 0.1139, 0.0701], ["O", "4a", 0.2428, 0.5853, 0.4944]], "relaxed_in": "r²SCAN", "starting_structure": "a measured one from the Crystallography Open Database"}, "ground_state": {"method": "r²SCAN", "program": "dft", "energy_above_hull_meV_per_atom": 0, "magnetic_order": "none"}, "notes_on_the_results": {"notes": ["By Löwdin's projections, O2's p orbital along the axis of Vzz holds 1.50 electrons, and the two across it 1.78 each on average; O3's p orbital along the axis of Vzz holds 1.51 electrons, and the two across it 1.78 each on average; O4's p orbital along the axis of Vzz holds 1.51 electrons, and the two across it 1.77 each on average. These counts move charge from anions to cations, so they compare only between sites with like neighbours, and to about 0.03 electron. In our tests such counts followed large changes of a gradient, but not always those of about 10%.", "Where the asymmetry is near 1, Vzz's sign and axis say little.", "The remaining notes are on the crystal's structure and ground state.", "Learned potentials relaxed some other structures of this formula and put them higher, and DFT didn't calculate them, so one may still be lower."]}, "run_times": {"this_property": ["r²SCAN single point with electric field gradients (36 atoms, 90 k-points): 18 s on 16 vCPUs (AMD EPYC).", "r²SCAN single point (36 atoms, 90 k-points): 31 s on 16 vCPUs (AMD EPYC).", "Together these used 13 vCPU-minutes."]}}